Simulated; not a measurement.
{"formula": "Cu2Au2Sn", "space_group": "P4/mbm", "property": "optical response and colour of a metal", "method": {"name": "r²SCAN", "program": "dft", "known_error": "In our tests on 21 metals, its reflectance near 633 nm missed the measured one by 4 percentage points in the median, but by 19 to 28 in copper, TiN and AuAl₂, and in an earlier test by 38 in VN."}, "notes": ["The spectrum is that of independent particles, without local fields or spin–orbit coupling. The free electrons' damping isn't calculated, but taken as 0.1 eV. The transitions between bands are smeared by 0.1 eV, and their lifetimes, which would smooth peaks and dips, are left out.", "A reflectance is a flat surface's at normal incidence, and the colour is that of its mirror reflection in daylight. They and ε are means over polarisations. The film is free-standing and has that mean ε, and the sunlight is AM1.5G. The sphere is far smaller than the wavelength, and a value for a range is a mean over photon energy.", "r²SCAN puts the filled d bands of Cu and Au too high, so any transitions from them begin too low, in a true metal by some tenths of an eV.", "The lowest plasmon is taken as the first energy at which ε₁ rises through zero with an ε₂ under 2, or under 5 if that zero is sharp. The strongest peak of energy loss can lie far higher. Over 8 eV ε₁ often grazes zero, so the plasmon can be many eV wide, and another zero could have counted. Its energy hasn't been tested against measurement."], "structure": {"cell": {"a": 6.963, "c": 3.384}, "sites": [["Cu", "4g", 0.1342, 0.6342, 0], ["Au", "4h", 0.342, 0.842, 0.5], ["Sn", "2a", 0, 0, 0]], "relaxed_in": "r²SCAN", "starting_structure": "a calculated one from the Alexandria database"}, "values": {"unscreened_plasma_energy_of_free_electrons_eV": 5.87, "least_unscreened_plasma_energy_over_polarisations_eV": 5.47, "polarisation_of_plasmon_and_onset": "none, as they are those of the mean ε", "lowest_plasmon_eV": 12.2, "interband_onset_eV": null, "reflectance_percent": {"450 nm": 63, "550 nm": 71, "633 nm": 75, "650 nm": 76}, "permittivity_at_633_nm": {"ε1": -19, "ε2": 19}, "interband_ε2": {"0.5 eV": 56, "0.75 eV": 61, "1 eV": 62, "1.25 eV": 70, "1.5 eV": 41, "2 eV": 18, "3 eV": 11, "5 eV": 5.6}, "plasmonic_quality_−ε1/ε2_at_633_nm": 1.0, "colour_CIELAB": {"L*": 88, "a*": 0, "b*": 7, "C*": 7}, "sunlight_absorbed_by_an_opaque_piece_percent": 26, "daylight_through_a_10_nm_film_percent": 22, "width_of_hyperbolic_range_eV": 0.0, "absorption_of_a_small_sphere_in_water_um2_per_um3": {"400 to 700 nm": 15, "700 to 1350 nm": 2.3}, "mean_interband_ε2_from_800_to_2500_nm": 60}, "ground_state": {"method": "r²SCAN", "program": "dft", "energy_above_hull_meV_per_atom": 89, "magnetic_order": "none"}, "notes_on_the_results": {"notes": ["The free electrons' plasma energy is 5.87 eV (6.1 across c and 5.5 along c). With the transitions between bands, the lowest plasmon lies at 12.20 eV, where the mean ε₁ rises through zero and ε₂, with the free electrons' part, is 1.4.", "Up to 8 eV, the mean ε₂ of the transitions between bands has a local peak of 69 at 1.2 eV. It is already over 1 at 0.3 eV, the lowest energy that is looked at, so no onset is given. A clear window, in which it stays under 1 just above the plasmon, is looked for only where the plasmon lies under 5 eV.", "The absorption of a small sphere of it in water has no strong, clear peak between 0.5 and 5 eV, but rises to 92 μm² per μm³ by 5 eV. The sphere's plasmon needs ε₁ near −3.5 and a small ε₂.", "From 0.82 eV to 1.14 eV, ε₁ is negative for one polarisation and positive for another. But to count as hyperbolic it has to be larger in size than ε₂ in both, and no such range is 0.05 eV wide. Within that stretch it comes nearest at 0.96 eV, where ε is −22 + 65i across c and 12 + 64i along c."]}, "run_times": {"this_property": ["r²SCAN single point with independent-particle optics (10 atoms, 350 k-points, 175-point k-mesh for the optics, 142 bands, k·p interpolation between the k-points): 96 s on 4 vCPUs (Intel Xeon)."]}}